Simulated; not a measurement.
{"formula": "Na2S", "space_group": "Fm-3m", "property": "the elastic constants, and the bulk, shear and Young's moduli", "method": {"name": "small strains, starting from the crystal as relaxed in BEEF-vdW", "program": "VASP 6.6.1", "run_in": "BEEF-vdW", "as_run": ["VASP strained the relaxed crystal, in BEEF-vdW."], "in_general": "The cell is strained slightly along each independent direction, its atoms are relaxed, and the elastic constants are read from the stresses, in the ground state's own method and magnetic order. The moduli are Hill's means for a dense polycrystal at 0 K. They say how a perfect crystal gives at first, and nothing of when it yields or breaks. Our DFT code, VASP or ABINIT gives the forces and stresses, and our own scripts fit the constants to them. Outside our DFT code they also relax the atoms, and they correct VASP's stress for its cutoff."}, "notes": ["VASP strained the relaxed crystal, in BEEF-vdW."], "structure": {"cell": {"a": 6.577}, "sites": [["Na", "8c", 0.25, 0.25, 0.25], ["S", "4a", 0, 0, 0]], "relaxed_in": "BEEF-vdW", "starting_structure": "a measured one from the Crystallography Open Database"}, "values": {"bulk_modulus_in_GPa": 30, "shear_modulus_in_GPa": 19, "Young's_modulus_in_GPa": 48}, "notes_on_the_results": {"notes": ["Elastic constants in GPa (atoms relaxed under strains of about 1%): C₁₁ = 55.8, C₁₂ = 16.8, C₄₄ = 19.3.", "A polycrystal, by Hill's mean: bulk modulus 29.8 GPa, shear modulus 19.4 GPa, Young's modulus 47.8 GPa, Poisson's ratio 0.23."]}, "run_times": {"this_calculation": ["The learned potential PET-OMat, finite-difference Hessian to precondition DFT's relaxation, 2 runs (3 atoms): 10 s each on 4 vCPUs (AMD EPYC).", "VASP, BEEF-vdW relaxation in a fixed cell for the elastic constants, 2 runs (3 atoms, 7×7×7 k-mesh, 3 steps): 74 to 78 s each on 16 vCPUs (AMD EPYC).", "Together these used 42 vCPU-minutes."]}}